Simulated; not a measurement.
{"formula": "EuCu3Fe4O12", "space_group": "Im-3", "property": "orbital make-up of the electronic states", "method": {"name": "r²SCAN+U (U = 3 eV on Cu and 2.5 eV on Fe), with Löwdin's projections of the states", "program": "our DFT code", "known_error": "In our tests on eleven compounds of Cr to Ni, VASP's U, which acts on other orbitals than our DFT code's, gave the d states 1 to 9 points more of the valence edge, in one made the lowest empty state another band's, and moved the d states' centre up by up to 0.4 eV and the anion's p down by up to 0.6 in the five where those were compared, while another choice of orbitals often changes a share by 10 to 60% of itself."}, "notes": ["Our DFT code projects the states on free atoms' orbitals, made orthogonal by Löwdin's method, and our own script averages over energy, so counts and shares are approximate.", "A shell's centre is the mean energy of the middle 80% of its filled states, over all its element's atoms, and its marks are the means around their 10% and 90% points. Its count includes its share of the bonds, so a formally empty shell has one too.", "What a shell has below the lowest energy that is counted, as in the 2s bands of N, O and F, is left out, so its count can be short.", "Energies are from the valence-band top, and states are counted down to −12 eV. A shell may have gaps between its marks, so its centre is a mean and needn't be a level. Weight in a distant band can pull a mark far out, and the centre too.", "The U lowers the filled states of the shell that it acts on and raises the empty ones, so these figures depend on its size.", "The shares of the highest filled and the lowest empty state are means over any states that are degenerate with them. Those within 0.3 eV can differ, since a flatter band nearby can outweigh that state.", "The rest of the states lies in shells that aren't named, such as most elements' outer s, or in no orbital, as between the atoms. Most metals' empty p shells aren't projected on, so their neighbours' counts and shares take in part of that weight.", "The d shell of Eu is wide enough to take in part of the neighbours' states, so its weight in the filled states can be too high.", "These states are calculated without spin–orbit coupling, which would split Eu 4f.", "The remaining notes are on the crystal's structure and ground state.", "The measured crystal that matches it was made under high pressure, and may be only metastable at normal pressure.", "r²SCAN puts Eu's filled 4f levels too high, which narrows the gap of a compound of divalent Eu or closes it, and its volume can be 5% too small. It also binds trivalent Eu too weakly, by about 0.6 eV for each Eu atom beyond its usual error, in our test against measurement.", "Beside the open 4f shell of trivalent Ce, Eu or Yb, the gap in r²SCAN+U usually opens at the 4f levels, and was 4 to 8 times too narrow in our tests on five oxides.", "r²SCAN+U can choose the wrong magnetic order, or give one to a crystal that really has none."], "caution": "The crystal's structure or ground state is in some doubt; see the notes after the results.", "structure": {"cell": {"a": 7.389}, "sites": [["Eu", "2a", 0, 0, 0], ["Cu", "6b", 0, 0.5, 0.5], ["Fe", "8c", 0.25, 0.25, 0.25], ["O", "24g", 0, 0.1664, 0.31]], "relaxed_in": "r²SCAN+U (U = 3 eV on Cu and 2.5 eV on Fe)", "starting_structure": "a measured one from the Crystallography Open Database"}, "values": {"filled_shells": {"Eu 5d": {"electrons_per_atom": 1.1, "centre_eV": -3.38, "lower_mark_eV": -6.3, "upper_mark_eV": -1.0}, "Eu 4f": {"electrons_per_atom": 6.2, "centre_eV": -1.19, "lower_mark_eV": -1.9, "upper_mark_eV": -0.4}, "Cu 3d": {"electrons_per_atom": 9.1, "centre_eV": -3.96, "lower_mark_eV": -5.7, "upper_mark_eV": -2.0}, "Fe 3d": {"electrons_per_atom": 5.6, "centre_eV": -5.55, "lower_mark_eV": -6.9, "upper_mark_eV": -1.5}, "O 2p": {"electrons_per_atom": 5.0, "centre_eV": -2.99, "lower_mark_eV": -6.1, "upper_mark_eV": -0.6}}, "shares_within_0.3_eV_of_the_valence_band_top_percent": {"O 2p": 69, "Fe 3d": 16, "Eu 4f": 9, "Cu 3d": 4, "the rest": 3}, "shares_within_0.3_eV_of_the_conduction_band_bottom_percent": {"Eu 4f": 76, "O 2p": 20, "Fe 3d": 2, "Cu 3d": 1, "the rest": 1}, "shares_of_the_highest_filled_state_percent": {"O 2p": 75, "Fe 3d": 15, "Cu 3d": 4, "Eu 4f": 3, "the rest": 3}, "shares_of_the_lowest_empty_state_percent": {"Eu 4f": 88, "O 2p": 10, "Fe 3d": 1, "the rest": 1}}, "ground_state": {"method": "r²SCAN+U", "program": "our DFT code", "energy_above_hull_meV_per_atom": 32, "magnetic_order": "antiferromagnetic", "kind_of_order_is_decided_in_this_method": false}, "notes_on_the_results": {"notes": ["The remaining notes are on the crystal's structure and ground state.", "Its Eu has a moment of about 6 μB, which marks it as trivalent, or nearly so. The real trivalent ion has no moment in its ground state, since its orbital moment, which is left out here, cancels its spin. r²SCAN+U also puts its one empty majority-spin 4f level at or just above the Fermi level, which closes any real gap or makes it far too narrow.", "The magnetic order is undecided, since the states that were compared may fill their orbitals differently.", "A distortion to a lower symmetry shifts atoms by up to 0.02 Å, which is averaged out in the structure that is given.", "The electrons with a U may settle in several states, and this is the lowest that a search found in this cell."]}, "run_times": {"this_property": ["Our DFT code, r²SCAN+U single point with density of states (40 atoms, 4×4×4 k-mesh, 8×8×8 k-mesh for the density of states, spin-polarised): 4.9 min on 16 vCPUs (AMD EPYC)."]}}